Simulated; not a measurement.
{"formula": "CaSi6N8", "space_group": "Imm2", "property": "electronic permittivity and Born charges", "method": {"name": "HSE06 perturbation theory, with the ions held, on the structure from r²SCAN", "program": "dft", "known_error": "In our tests of HSE06 on 19 crystals without moments, the electronic permittivity was typically 2% from the measured one, and at worst 35% too low."}, "notes": ["The indices and the reflectance, at normal incidence, hold well below the gap and above the vibrations, and the polarisability is by Clausius and Mossotti's relation. A single permittivity is a mean over directions, and the single index and the reflectance follow from the mean electronic permittivity. The principal indices are listed lowest first, and the birefringence is their spread.", "Tensors have x along a and y in the plane of a and b, and a Born tensor is that of the atom at its site's listed position, with a row for each direction of the field. An element's sites are numbered in the structure's order.", "The structure's stability wasn't tested in HSE06.", "The remaining notes are on the crystal's structure and ground state.", "The gap in r²SCAN is typically 20 to 30% too narrow, by our tests."], "structure": {"cell": {"a": 7.905, "b": 9.228, "c": 4.811}, "sites": [["Ca", "2a", 0, 0, 0], ["Si", "4d", 0, 0.3723, 0.4397], ["Si", "8e", 0.2025, 0.3386, 0.9307], ["N", "4c", 0.2112, 0, 0.3553], ["N", "4d", 0, 0.3154, 0.7854], ["N", "8e", 0.1803, 0.3016, 0.2839]], "relaxed_in": "r²SCAN", "starting_structure": "a guess, made by putting other elements into another crystal's structure, and relaxing or resizing it with learned potentials"}, "values": {"electronic_permittivity": 4.14, "refractive_index": 2.04, "principal_refractive_indices": [2.019, 2.021, 2.066], "birefringence": 0.047, "reflectance_below_the_gap": 0.116, "electronic_polarisability_Å3_per_formula_unit": 21.4, "electronic_permittivity_tensor": [[4.08, 0, 0], [0, 4.08, 0], [0, 0, 4.27]], "born_charges_e": [{"site": "Ca", "mean": 2.67, "tensor": [[2.95, 0, 0], [0, 2.55, 0], [0, 0, 2.5]]}, {"site": "Si1", "mean": 2.63, "tensor": [[2.88, 0, 0], [0, 2.26, 0.34], [0, 0.25, 2.74]]}, {"site": "Si2", "mean": 3.23, "tensor": [[3.06, -0.32, -0.09], [-0.24, 3.34, -0.11], [0.02, -0.08, 3.29]]}, {"site": "N1", "mean": -2.56, "tensor": [[-2.27, 0, -0.29], [0, -3.39, 0], [-0.17, 0, -2.02]]}, {"site": "N2", "mean": -2.61, "tensor": [[-3.1, 0, 0], [0, -1.9, 0.31], [0, 0.3, -2.82]]}, {"site": "N3", "mean": -2.63, "tensor": [[-2.56, 0.89, 0.12], [0.82, -2.46, 0.28], [0.26, 0.08, -2.86]]}]}, "ground_state": {"method": "r²SCAN", "program": "dft", "energy_above_hull_meV_per_atom": 43, "magnetic_order": "none"}, "run_times": {"this_property": ["HSE06 single point (15 atoms, 3×3×3 k-mesh): 5 s on 16 vCPUs (AMD EPYC).", "HSE06 DFPT permittivity and Born charges with their ground state (15 atoms, 3×3×3 k-mesh, further k-points of its own for the field's response): 2.3 min on 16 vCPUs (Intel Xeon).", "Together these used 38 vCPU-minutes."]}}